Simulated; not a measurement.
{"formula": "Sc3SI4Br3", "space_group": "P3m1", "property": "orbital make-up of the electronic states", "method": {"name": "r²SCAN+rVV10, with Löwdin's projections of the states", "program": "our DFT code", "known_error": "In our tests on 61 crystals, our DFT code and VASP agreed within 0.05 eV on a centre and 1 point on a share nine times in ten, but another choice of orbitals often changes a share by 10 to 60% of itself, and typically moves a centre by 0.1 eV, or by 0.3 for an early metal's d and 0.7 for a metal's p."}, "notes": ["Our DFT code projects the states on free atoms' orbitals, made orthogonal by Löwdin's method, and our own script averages over energy, so counts and shares are approximate.", "A shell's centre is the mean energy of the middle 80% of its filled states, over all its element's atoms, and its marks are the means around their 10% and 90% points. Its count includes its share of the bonds, so a formally empty shell has one too.", "Energies are from the valence-band top, and states are counted down to −17 eV. A shell may have gaps between its marks, so its centre is a mean and needn't be a level. Weight in a distant band can pull a mark far out, and the centre too.", "The shares of the highest filled and the lowest empty state are means over any states that are degenerate with them. Those within 0.3 eV can differ, since a flatter band nearby can outweigh that state.", "The rest of the states lies in shells that aren't named, such as most elements' outer s, or in no orbital, as between the atoms. Most metals' empty p shells aren't projected on, so their neighbours' counts and shares take in part of that weight.", "The d shell of Sc is wide enough to take in part of the neighbours' states, so its weight in the filled states can be too high.", "These states are calculated without spin–orbit coupling, which would split Br 4p and I 5p.", "The remaining notes are on the crystal's structure and ground state.", "The gap of a halide in r²SCAN+rVV10 is typically 25 to 35% too narrow, by our tests.", "With spin–orbit coupling a gap in r²SCAN+rVV10 is usually too narrow, so it needn't be nearer the real one than the gap without."], "values": {"filled_shells": {"Sc 3d": {"electrons_per_atom": 1.6, "centre_eV": null, "lower_mark_eV": null, "upper_mark_eV": -1.2}, "S 3p": {"electrons_per_atom": 4.7, "centre_eV": -2.12, "lower_mark_eV": -3.5, "upper_mark_eV": -1.2}, "I 5p": {"electrons_per_atom": 5.3, "centre_eV": -1.85, "lower_mark_eV": -3.4, "upper_mark_eV": -0.4}, "Br 4p": {"electrons_per_atom": 5.4, "centre_eV": -2.54, "lower_mark_eV": -3.7, "upper_mark_eV": -1.2}}, "shares_within_0.3_eV_of_the_valence_band_top_percent": {"I 5p": 88, "Br 4p": 6, "Sc 3d": 5, "S 3p": 1, "the rest": 1}, "shares_within_0.3_eV_of_the_conduction_band_bottom_percent": {"Sc 3d": 89, "I 5p": 3, "Br 4p": 2, "S 3p": 1, "the rest": 4}, "shares_of_the_highest_filled_state_percent": {"I 5p": 87, "Br 4p": 6, "Sc 3d": 4, "S 3p": 2, "the rest": 1}, "shares_of_the_lowest_empty_state_percent": {"Sc 3d": 91, "I 5p": 3, "Br 4p": 1, "S 3p": 1, "the rest": 4}}, "structure": {"cell": {"a": 7.929, "c": 6.571}, "sites": [["Sc", "3d", 0.1535, 0.8465, 0], ["S", "1a", 0, 0, 0.2007], ["I", "1b", "1/3", "2/3", 0.7395], ["I", "3d", 0.5017, 0.4983, 0.2445], ["Br", "3d", 0.8405, 0.1595, 0.7609]], "relaxed_in": "r²SCAN+rVV10", "starting_structure": "a calculated one from the Open Quantum Materials Database"}, "ground_state": {"method": "r²SCAN+rVV10", "program": "our DFT code", "energy_above_hull_meV_per_atom": 36, "magnetic_order": "none"}, "notes_on_the_results": {"notes": ["Part of Sc 3d lies far down, among the s bands, which pull its lower mark down to −8.1 eV, and can pull its centre too, which comes out at −2.49 eV, so neither is given as a value."]}, "run_times": {"this_property": ["Our DFT code, r²SCAN+rVV10 single point with density of states (11 atoms, 4×4×4 k-mesh, 576-point k-mesh for the density of states): 39 s on 16 vCPUs (Intel Xeon)."]}}